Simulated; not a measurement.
{"title": "A matched pair for the selective deposition of Mo: Mo(NtBu)₂(NMe₂)₂, with no inhibitor, on TiSi₂(001) and on SiO₂", "precursor": "Mo(NtBu)₂(NMe₂)₂ [bis(tert-butylimido)bis(dimethylamido)molybdenum]", "co-reactant": "H₂ [hydrogen]", "series": ["Selective deposition: Mo(NtBu)₂(NMe₂)₂ [bis(tert-butylimido)bis(dimethylamido)molybdenum], with no inhibitor, on two surfaces. The first is each member in turn, and the second is amorphous SiO₂ with 4.1 OH per nm²", "Selective deposition: each precursor, with no inhibitor, on two surfaces. The first is bare C54-TiSi₂(001), and the second is amorphous SiO₂ with 4.1 OH per nm²"], "method": "Plane-wave PAW DFT, on periodic slabs. Learned potentials quenched any glass and proposed the poses and paths, and r²SCAN+rVV10 refined the lowest, so it gives the structures, bond lengths and charges. The other functionals' energies are single points on those structures, with hybrids only where the slab has a gap. A lower pose or path may exist, and only a few sorts of first reaction were searched.", "known_errors": "Such calculations failed our test of whether they predict a measured selectivity. A kinetic rule, which we fixed beforehand, turned their energies into a call of growth on one surface, on the other, or with no selectivity. It was right for 22 of 50 published cases (44%), where always saying “no selectivity” is right for 25. Of the 25 selective cases it got 6 and had 3 backwards, and it called 9 of the other 25 selective. Where all the functionals agreed it was right for 19 of 38. On 24 further cases it got 11, as does that same guess. This tests the slabs, the energies and that rule together, and says nothing of any one energy's accuracy. The simpler comparisons of rates that are given here weren't tested themselves, and neither they nor the methods' agreement should be read as a forecast of whether or where a film grows. Each surface is one small, ideal patch, which is taken to stay as it is. A rate is that of the most reactive site that was found, however scarce, so a face with few such sites can seem as reactive as one with many. Steps, grain boundaries, dirt, later reactions, the precursor's decomposition in the gas and the growth of nuclei are left out, so a ratio of first steps' rates isn't a film's selectivity. This method's transition states missed our check against measurements: r²SCAN+rVV10 put 18 of 19, mostly of small molecules on silicon and metals, lower against the gas than experiments do, and was off by 0.38 eV on average (76% of their mean size, or 3.7 decades in a rate at 250 °C), and rev-vdW-DF2 by 0.30 eV (59%). A second check judged r²SCAN+rVV10's mean errors by pass marks that we fixed beforehand. Its measurements are mostly of small molecules, and its desorptions mostly of weakly bound ones, near 200 K. The 55 free-energy barriers to desorption from metals were 22% off, mostly too high, which passes, but is no better than guessing one value for all (rev-vdW-DF2 was 30% off, mostly too low, and misses). Without Au and Ag r²SCAN+rVV10's error is 32%, which would miss. The 31 on bare oxides and graphite were 18% off, which passes (rev-vdW-DF2 was 29% off, and misses). The 20 prefactors of desorption were 1.5 decades off, mostly too high, which only just passes, but is no better than guessing one value for all. The 16 free-energy barriers to a first reaction on metals were 26% off, mostly too low, which misses (rev-vdW-DF2 was 26% off, mostly too low, and misses). The 14 free-energy barriers to a layer's decomposition on metals were 51% off, mostly too high, which misses, and is no better than guessing one value for all (rev-vdW-DF2 was 50% off, and misses). The worst was four times too high, in a perfect layer that left its fragments no free site, and 3 more layers gave no value. The 10 chances that a precursor reacts at a collision were 4.2 decades off, too high in 8, which misses, and is no better than guessing one value for all (rev-vdW-DF2 was 4.0 decades off, too high in 8, and misses). About half of those references are our estimates from the dose that saturates a face, whereas the calculation is for its best site. The 12 chances that H₂ or CH₄ reacts at a collision with a metal were 1.6 decades off, too high in 12, which passes (rev-vdW-DF2 was 1.0 decades off, too high in 10, and passes). The 43 full layers' densities were 27% off, which misses. On metals the outcome was right for 42 of 43 molecules that react on heating, and 18 of 27 that leave whole, which misses. Another 5 of its slowest cases hadn't ended. No rate was checked for a precursor of Mo, Ru or Hf, on a native oxide, or for any precursor on a layer. The TiSi₂(001) slab isn't in its lowest form. The values here count from the slab as it was prepared, unless they say otherwise. We didn't test whether a state has taken a lower form. The SiO₂ slab isn't in its lowest form. The values here count from the slab as it was prepared, unless they say otherwise.", "definitions": "Energies are electronic ones, in eV, with no zero-point term. A binding energy, a top and a reaction energy count from the surface and the molecule apart, and are negative where they lie lower. A reaction's top is its highest saddle, or what stands in for one, and its products may lie higher still. Its barrier is that top above the whole molecule's bound state, as it's given. No barrier was searched between that state and the gas or a path's start, so the desorption barrier is taken as the binding's size. A reaction's values are those of the site where its path was followed, and its product may lie lower at another. A table of the fastest reaction's rates takes each method's own fastest at each temperature. A star marks what is bound to the surface, and ·H a molecule or ligand that has taken up a hydrogen.", "rates": {"about": "Rates are by transition-state theory, from each named method's energies on r²SCAN+rVV10's structures, with a value for each temperature. The spread is the range of the methods' logarithms. rev-vdW-DF2 and optB88-vdW are close kin, so their agreement shows little. Gases are ideal, with their translation, rigid rotation, symmetry number and spin. Calculated vibrations are r²SCAN+rVV10's harmonic ones, of the whole molecule and of the surface's light atoms that it engages. A small imaginary one counts as real, and any under 50 cm⁻¹ is raised to that. Estimated vibrations come from a rule of ours, which turns a gas's rigid motions into soft vibrations and is fitted to calculated ones, so their prefactors are only typical ones. On 919 calculated states, most of them outside that fit, it misses the free energy's thermal part by 12% on average (about 13-fold in a rate at 280 °C), and by far more with bulky ligands, so it's shifted to match a like calculated state where there is one. Where H₂ meets a precursor's fragment, the estimate for a top or an added product is instead the median of the like calculated ones, which misses those by 7% on average. Every site is taken to cover 0.2 nm², to match the calculated one, to ignore its neighbours and to trap each molecule that strikes it while it's empty. Desorption follows from that by detailed balance. “At once” marks a constant over kT/h, about 10¹³ s⁻¹, where this theory fails and no spread is given. A reaction's rate is how fast an unreacted site is converted for good, if that were its only reaction. A product can fall back until its by-product leaves, or until a further step uses it up, which is assumed to take a second. Only the time that a site spends unreacted is counted, so a rate can exceed that step's. A reaction with no barrier, whose product lies below the bound molecule, is taken straight from the gas, with no wait as that molecule, so its rate is an upper limit. An H atom that splits off an arriving molecule on a metal is assumed not to return. The rate includes the wait for a molecule, so it can't exceed the collisions, and methods that all reach that limit may still differ on the barrier. Tunnelling, other conformers and a weakly bound molecule's free gliding are left out, so the spread isn't the whole error. These are single steps on an ideal face, and not rates of growth.", "celsius": [150, 250, 350], "pressures_Pa": {"precursor": 10, "co-reactant": 100}}, "surfaces": {"TiSi₂(001)": {"is": "bare C54-TiSi₂(001)", "note": "This four-layer slab takes a slight (2×1) distortion, which is calculated and not a measured one.", "work_function_eV": {"r²SCAN+rVV10": 3.84}}, "SiO₂": {"is": "amorphous SiO₂ with 4.1 OH per nm²", "note": "This is one patch of 1.5 nm² of one glass, whose sites differ from each other and from other patches'. It has strained small rings, and hollows about 5 Å deep.", "slab's_band_edges_from_the_vacuum_eV": {"r²SCAN+rVV10": {"highest_filled": -8.15, "lowest_empty": -1.93}, "HSE06-D3(BJ)": {"highest_filled": -9.09, "lowest_empty": -1.75}}}}, "precursor_on_the_clean_surfaces": {"TiSi₂(001)": {"cell": "1.57 nm², 96 atoms before the gas, 3×3 k-points and 510 eV", "doubts": ["Some of these results are doubtful; see the notes after them."], "whole_molecule": {"held_by": "2 bonds between its Mo and the face's Si, 3 bonds between its N and the face's Ti and 1 bond between its N and the face's Si", "shortest_distances_Å": {"its Mo to the face's Si": 2.4, "its N to the face's Ti": 1.96, "its N to the face's Si": 1.93}, "its_most_stretched_bond": "Mo–N, by 25%", "bader_charge_of_the_bound_molecule_e": -2.15, "binding_energy_eV": {"r²SCAN+rVV10": -3.76, "rev-vdW-DF2": -3.39, "optB88-vdW": -3.62, "spread": "0.37 eV (10%)"}, "vibrations": "calculated", "desorption": {"log10_prefactor_per_second_at_250_C": 24.6, "log10_rate_constant_per_second": {"r²SCAN+rVV10": [-19.2, -10.8, -5.2], "rev-vdW-DF2": [-14.8, -7.2, -2.2], "optB88-vdW": [-17.6, -9.5, -4.0], "spread": [4.4, 3.6, 3.0]}}}, "fastest_reaction_by_r²SCAN+rVV10_at_250_C": {"equation": "Mo(NtBu)₂(NMe₂)₂ → Mo(NtBu)₂(NMe₂)* + NMe₂*", "doubts": ["Some of these results are doubtful; see the notes after them."], "sort": "scission of its Mo–NMe₂ bond", "bader_charge_of_the_gas's_atoms_at_its_end_e": -2.0, "reaction_energy_eV": {"r²SCAN+rVV10": -4.95, "rev-vdW-DF2": -4.71, "optB88-vdW": -4.92, "spread": "0.24 eV (5%)"}, "vibrations": "calculated", "notes_on_the_results": {"doubts": ["No barrier was found on the path to its product, so its rate is an upper limit.", "Its reaction energy is that of a lower form of the product, to which no way was calculated."]}}, "log10_rate_of_the_fastest_reaction_per_site_per_second": {"r²SCAN+rVV10": [4.2, 4.1, 4.1], "rev-vdW-DF2": [4.2, 4.1, 4.1], "optB88-vdW": [4.2, 4.1, 4.1], "spread": [0.0, 0.0, 0.0]}, "other_reactions": [{"equation": "Mo(NtBu)₂(NMe₂)₂ → Mo(NtBu)(NMe₂)₂* + NtBu*", "doubts": ["Some of these results are doubtful; see the notes after them."], "r²SCAN+rVV10": {"top_eV": -3.44, "reaction_energy_eV": -4.69}, "notes_on_the_results": {"doubts": ["Another proposed path, which might be lower, came to nothing in DFT.", "Its reaction energy is that of a lower form of the product, to which no way was calculated."]}}], "notes_on_the_results": {"doubts": ["The face has rearranged under the bound molecule, in that 3 of its Si–Si and 2 of its Ti–Si bonds parted. The binding includes that, and no barrier to it was searched for.", "The bound molecule has a bond far longer than in the gas (Mo–N, by 25%), so it's only loosely called whole."]}}, "SiO₂": {"cell": "1.45 nm², 101 atoms before the gas, 1×1 k-points and 540 eV", "whole_molecule": {"held_by": "2 hydrogen bonds between its N and the face's H", "shortest_distances_Å": {"its N to the face's H": 1.77}, "bader_charge_of_the_bound_molecule_e": 0.15, "binding_energy_eV": {"r²SCAN+rVV10": -1.36, "rev-vdW-DF2": -1.24, "optB88-vdW": -1.6, "HSE06-D3(BJ)": -1.43, "ωB97M-V": -1.3, "spread": "0.36 eV (26%)"}, "vibrations": "calculated", "desorption": {"log10_prefactor_per_second_at_250_C": 21.2, "log10_rate_constant_per_second": {"r²SCAN+rVV10": [6.0, 8.9, 10.9], "rev-vdW-DF2": [7.5, 10.1, 11.9], "optB88-vdW": [3.1, 6.6, 8.9], "HSE06-D3(BJ)": [5.2, 8.3, 10.3], "ωB97M-V": [6.7, 9.5, 11.4], "spread": [4.4, 3.5, 3.0]}}}, "fastest_reaction_by_r²SCAN+rVV10_at_250_C": {"equation": "O–H* + Mo(NtBu)₂(NMe₂)₂ → O–Mo(NtBu)₂(NMe₂)* + HNMe₂", "doubts": ["Some of these results are doubtful; see the notes after them."], "sort": "exchange of its NMe₂ with the face's O–H", "reaction_energy_with_the_by_product_in_the_gas_eV": {"r²SCAN+rVV10": -1.48, "rev-vdW-DF2": -1.34, "optB88-vdW": -1.65, "HSE06-D3(BJ)": -1.62, "ωB97M-V": -1.53, "spread": "0.31 eV (21%)"}, "desorption_barrier_of_the_by_product_eV": {"r²SCAN+rVV10": 0.76, "rev-vdW-DF2": 0.64, "optB88-vdW": 0.73, "HSE06-D3(BJ)": 0.6, "ωB97M-V": 0.75, "spread": "0.16 eV (21%)"}, "vibrations": "calculated", "notes_on_the_results": {"doubts": ["No barrier was found on the path to its product, so its rate is an upper limit."]}}, "log10_rate_of_the_fastest_reaction_per_site_per_second": {"r²SCAN+rVV10": [4.2, 4.1, 4.1], "rev-vdW-DF2": [4.2, 4.1, 4.1], "optB88-vdW": [4.2, 4.1, 4.1], "HSE06-D3(BJ)": [4.2, 4.1, 4.1], "ωB97M-V": [4.2, 4.1, 4.1], "spread": [0.0, 0.0, 0.0]}, "other_reactions": [{"equation": "O–H* + Mo(NtBu)₂(NMe₂)₂ → O–Mo(NtBu)(NHtBu)(NMe₂)₂*", "doubts": ["Some of these results are doubtful; see the notes after them."], "r²SCAN+rVV10": {"top_eV": -1.3, "reaction_energy_eV": -1.75}, "notes_on_the_results": {"doubts": ["At 250 °C its product mostly falls back.", "Another proposed path, which might be lower, came to nothing in DFT."]}}]}}, "co_reactant_on_the_clean_surface": {"TiSi₂(001)": {"cell": "1.57 nm², 96 atoms before the gas, 3×3 k-points and 510 eV", "whole_molecule": {"held_by": "no bond or hydrogen bond, going by distances", "shortest_distances_Å": {"its H to the face's Ti": 2.03}, "its_most_stretched_bond": "H–H, by 6%", "bader_charge_of_the_bound_molecule_e": -0.09, "binding_energy_eV": {"r²SCAN+rVV10": -0.43, "rev-vdW-DF2": -0.39, "optB88-vdW": -0.37, "spread": "0.06 eV (14%)"}, "vibrations": "calculated", "desorption": {"log10_prefactor_per_second_at_250_C": 14.7, "log10_rate_constant_per_second": {"r²SCAN+rVV10": [10.8, 11.5, 12.0], "rev-vdW-DF2": [11.2, 11.9, 12.3], "optB88-vdW": [11.5, 12.1, 12.5], "spread": [0.7, 0.6, 0.5]}}}, "fastest_reaction_by_r²SCAN+rVV10_at_250_C": {"equation": "H₂ → H* + H*", "doubts": ["Some of these results are doubtful; see the notes after them."], "sort": "scission of its H–H bond", "lengths_at_its_top_Å": {"H–H, parting": 1.29}, "bader_charge_of_the_gas's_atoms_at_its_end_e": -1.39, "barrier_eV": {"r²SCAN+rVV10": 0.38, "rev-vdW-DF2": 0.41, "optB88-vdW": 0.44, "spread": "0.06 eV (16%)"}, "top_eV": {"r²SCAN+rVV10": -0.05, "rev-vdW-DF2": 0.02, "optB88-vdW": 0.07, "spread": "0.12 eV"}, "reaction_energy_eV": {"r²SCAN+rVV10": -0.54, "rev-vdW-DF2": -0.45, "optB88-vdW": -0.41, "spread": "0.13 eV (24%)"}, "vibrations": "calculated", "log10_prefactor_per_second_at_250_C": 12.5, "notes_on_the_results": {"doubts": ["By r²SCAN+rVV10 at 250 °C its H could return within a second, so its rate holds only if that H is carried off."]}}, "log10_rate_of_the_fastest_reaction_per_site_per_second": {"r²SCAN+rVV10": [4.7, 4.5, 4.4], "rev-vdW-DF2": [3.8, 3.8, 3.8], "optB88-vdW": [3.2, 3.3, 3.4], "spread": [1.5, 1.2, 1.0]}}}, "co_reactant_on_what_the_precursor_leaves_at_250_C": {"SiO₂": {"the_fragment": "It's the product of O–H* + Mo(NtBu)₂(NMe₂)₂ → O–Mo(NtBu)₂(NMe₂)* + HNMe₂. The fragment is taken as given. By r²SCAN+rVV10 at 250 °C and 10 Pa it forms at 10^4.1 s⁻¹ for each site. An atom that is called the face's may be the fragment's.", "cell": "1.45 nm², 138 atoms before the gas, 1×1 k-points and 540 eV", "whole_molecule": {"held_by": "no bond or hydrogen bond, going by distances", "shortest_distances_Å": {"its H to the face's Si": 3.31}, "bader_charge_of_the_bound_molecule_e": 0.0, "binding_energy_eV": {"r²SCAN+rVV10": -0.06, "rev-vdW-DF2": -0.07, "optB88-vdW": -0.1, "HSE06-D3(BJ)": -0.09, "ωB97M-V": -0.08, "spread": "0.04 eV"}, "vibrations": "calculated", "desorption": {"log10_prefactor_per_second_at_250_C": 12.5, "log10_rate_constant_per_second": {"r²SCAN+rVV10": [12.9, 12.8, 12.8], "rev-vdW-DF2": [12.8, 12.7, 12.7], "optB88-vdW": [12.4, 12.4, 12.4], "HSE06-D3(BJ)": [12.5, 12.5, 12.5], "ωB97M-V": [12.6, 12.6, 12.6], "spread": [0.5, 0.4, 0.4]}}}, "fastest_reaction_by_r²SCAN+rVV10_at_250_C": {"equation": "Mo(NtBu)₂(NMe₂)* + H₂ → MoH(NtBu)₂* + HNMe₂", "sort": "transfer of its hydrogen to the fragment's NMe₂", "lengths_at_its_top_Å": {"H–H, parting": 0.97, "H–N, forming": 1.46, "Mo–H, forming": 1.89}, "barrier_eV": {"r²SCAN+rVV10": 1.22, "rev-vdW-DF2": 1.27, "optB88-vdW": 1.3, "HSE06-D3(BJ)": 1.25, "ωB97M-V": 1.34, "spread": "0.12 eV (10%)"}, "top_eV": {"r²SCAN+rVV10": 1.17, "rev-vdW-DF2": 1.2, "optB88-vdW": 1.2, "HSE06-D3(BJ)": 1.16, "ωB97M-V": 1.26, "spread": "0.10 eV (9%)"}, "reaction_energy_with_the_by_product_in_the_gas_eV": {"r²SCAN+rVV10": 0.88, "rev-vdW-DF2": 0.88, "optB88-vdW": 0.93, "HSE06-D3(BJ)": 0.7, "ωB97M-V": 0.62, "spread": "0.31 eV (35%)"}, "desorption_barrier_of_the_by_product_eV": {"r²SCAN+rVV10": 1.06, "rev-vdW-DF2": 0.93, "optB88-vdW": 1.07, "HSE06-D3(BJ)": 0.96, "ωB97M-V": 1.06, "spread": "0.14 eV (13%)"}, "vibrations": "calculated", "log10_prefactor_per_second_at_250_C": 10.2}, "log10_rate_of_the_fastest_reaction_per_site_per_second": {"r²SCAN+rVV10": [-10.7, -8.0, -6.1], "rev-vdW-DF2": [-11.1, -8.3, -6.4], "optB88-vdW": [-11.1, -8.3, -6.4], "HSE06-D3(BJ)": [-10.7, -7.9, -6.0], "ωB97M-V": [-11.9, -8.9, -6.9], "spread": [1.2, 1.0, 0.9]}, "other_reactions": [{"equation": "Mo(NtBu)₂(NMe₂)* + H₂ → MoH(NtBu)(NHtBu)(NMe₂)*", "doubts": ["Some of these results are doubtful; see the notes after them."], "r²SCAN+rVV10": {"top_eV": 1.37, "reaction_energy_eV": 0.03}, "notes_on_the_results": {"doubts": ["At 250 °C its product mostly falls back.", "Its reaction energy is that of a lower form of the product, to which no way was calculated."]}}]}}, "comparison": {"about": "These are calculated steps on ideal slabs, and no forecast of whether or where a film grows, even where the methods agree. A rule that we built on such steps called 22 of 50 published cases of selective deposition rightly (44%), where always saying “no selectivity” gets 25. What follows comes from the same states as the rates above. The precursor's uptake is how often an empty site gains it for at least a second. Where the bound molecule stays that long, every collision is assumed to count, less any that a calculated saddle before that state turns back. Otherwise it's the collisions times the chance of its likeliest reaction that leaves its central atom there. It has a range where a product can fall back or carry that atom off, or where the whole molecule, if it ignored its neighbours, would fill most sites but leaves within a second, as the further step that uses that state up takes a second or no time. Where r²SCAN+rVV10 has a by-product leave within that second, its calculated exit is the further step, and gives no range.", "log10_of_the_precursor's_uptake_on_TiSi₂(001)_over_that_on_SiO₂": {"r²SCAN+rVV10": [0.0, 0.0, 0.0], "rev-vdW-DF2": [0.0, 0.0, 0.0], "optB88-vdW": [0.0, 0.0, 0.0], "spread": [0.0, 0.0, 0.0]}, "at_250_C": "By r²SCAN+rVV10, on TiSi₂(001) the precursor binds by 3.8 eV and stays, and is assumed to be taken up at every collision, which is an upper limit, as any barrier on its way in is left out. On TiSi₂(001) its bound state already has a bond far longer than in the gas, and so is partly reacted. On TiSi₂(001) the face has to rearrange to reach its bound state. On SiO₂ the precursor is taken up by reacting (O–H* + Mo(NtBu)₂(NMe₂)₂ → O–Mo(NtBu)₂(NMe₂)* + HNMe₂), at about 10^4 s⁻¹. On SiO₂ DFT didn't search for a barrier on the way to that path's start, so the rate may be too high. Its calculated uptake is within tenfold on the two by all 3 methods. It's over 1 s⁻¹ on both by all 3 methods."}, "run_times": {"about": "Measured hours of all the calculations that this pair draws on, most of which other records share. A card is a GPU.", "programs": ["dft", "dft", "PET-MAD-S 1.6.0", "simple-dftd3 1.7"], "r²SCAN+rVV10": {"core_hours": 702.74}, "rev-vdW-DF2": {"core_hours": 46.51}, "optB88-vdW": {"core_hours": 45.28}, "HSE06-D3(BJ)": {"core_hours": 2.9, "card_hours": 0.08}, "ωB97M-V": {"core_hours": 14.73, "card_hours": 0.17}, "searches, and other runs": {"core_hours": 273.67, "card_hours": 0.12}}}